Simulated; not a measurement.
{"formula": "CaLu2O4", "space_group": "Cmcm", "property": "Seebeck coefficient against doping and temperature", "of": {"carriers": "electrons"}, "method": {"name": "Boltzmann equation at a constant relaxation time, on r²SCAN's bands with spin–orbit coupling", "program": "The DFT code and BoltzTraP2 26.3.1", "known_error": "In our only tests with gaps over 1 eV in r²SCAN, on three oxides and TiCoSb, whose gaps reach 2.2 eV, it fell short of all 14 measured coefficients, typically by a third. Our checks add no k-points between the lines that a note describes, so a value can occasionally be off by several times what they show, above all where many bands cross near an edge, as in a supercell."}, "notes": ["Each mass is that of one parabolic band with as many electrons and the same conductivity or Seebeck coefficient.", "The values without an axis are for grains of all orientations side by side.", "While one sign of carrier conducts, the coefficient depends on how the relaxation time changes with energy, and not on its length. The second set of values has scattering in proportion to the density of states, which in doped crystals missed measurements by more, nearly always falling short, and sometimes had the wrong sign.", "The highest power factor is sought among the dopings of 10¹⁷ to 10²¹ per cm³ that give the coefficient the carriers' own sign, and leave the Fermi level within 0.5 eV of the gap.", "Doping only moves the Fermi level in the static crystal's bands, which is crude at 10²¹ per cm³. Phonon drag and polarons are left out, and whether the crystal can be so doped or so heated isn't calculated.", "The remaining notes are on the crystal's structure and ground state.", "The gap in r²SCAN is typically 20 to 30% too narrow, by our tests."], "values": {"net_doping_per_cm3": [1e+18, 1e+19, 1e+20, 1e+21], "seebeck_coefficient_microvolt_per_K": {"300 K": [-465, -270, -103, -24], "600 K": [-555, -358, -172, -48], "900 K": [-607, -410, -218, -70]}, "seebeck_coefficient_with_scattering_by_density_of_states_microvolt_per_K": {"300 K": [-422, -229, -74, -10], "600 K": [-510, -313, -134, -23], "900 K": [-560, -363, -175, -38]}, "seebeck_coefficient_by_axis_microvolt_per_K": {"a": {"300 K": [-464, -270, -103, -26], "600 K": [-554, -357, -172, -52], "900 K": [-608, -410, -219, -76]}, "b": {"300 K": [-466, -271, -104, -25], "600 K": [-555, -358, -172, -49], "900 K": [-608, -410, -219, -71]}, "c": {"300 K": [-466, -271, -105, -17], "600 K": [-556, -359, -173, -33], "900 K": [-605, -407, -214, -48]}}, "conductivity_over_relaxation_time_1e18_per_ohm_m_s": {"300 K": [0.039, 0.39, 3.9, 36], "600 K": [0.039, 0.39, 3.9, 36], "900 K": [0.038, 0.38, 3.8, 35]}, "conductivity_over_relaxation_time_by_axis_1e18_per_ohm_m_s": {"a": {"300 K": [0.063, 0.63, 6.3, 58], "600 K": [0.062, 0.62, 6.2, 58], "900 K": [0.062, 0.61, 6.1, 58]}, "b": {"300 K": [0.036, 0.36, 3.6, 33], "600 K": [0.036, 0.36, 3.6, 33], "900 K": [0.036, 0.35, 3.5, 33]}, "c": {"300 K": [0.019, 0.19, 1.9, 16], "600 K": [0.019, 0.19, 1.9, 15], "900 K": [0.018, 0.18, 1.8, 15]}}, "fermi_level_above_the_conduction_band_bottom_eV": {"300 K": [-0.08, -0.01, 0.09, 0.43], "600 K": [-0.2, -0.08, 0.07, 0.43], "900 K": [-0.35, -0.17, 0.03, 0.42]}, "conductivity_mass_in_electron_masses": {"300 K": [0.72, 0.72, 0.72, 0.78], "600 K": [0.72, 0.72, 0.73, 0.79], "900 K": [0.73, 0.73, 0.74, 0.81]}, "seebeck_mass_in_electron_masses": {"300 K": [0.8, 0.8, 0.8, 0.81], "600 K": [0.8, 0.81, 0.81, 0.81], "900 K": [0.81, 0.81, 0.81, 0.81]}, "highest_power_factor_over_relaxation_time_1e10_W_per_m_K2_s": {"300 K": 4.3, "600 K": 12, "900 K": 21}, "doping_at_that_power_factor_per_cm3": {"300 K": 7e+19, "600 K": 2e+20, "900 K": 3e+20}, "seebeck_coefficient_at_that_power_factor_microvolt_per_K": {"300 K": -129, "600 K": -132, "900 K": -137}, "gap_of_these_bands_eV": 3.35}, "structure": {"cell": {"a": 3.231, "b": 10.742, "c": 10.746}, "sites": [["Ca", "4c", 0, 0.1129, 0.25], ["Lu", "8f", 0, 0.3675, 0.074], ["O", "4a", 0, 0, 0], ["O", "4c", 0, 0.4622, 0.25], ["O", "8f", 0, 0.267, 0.6127]], "relaxed_in": "r²SCAN", "starting_structure": "a guess, made by putting other elements into a known structure and scaling its cell"}, "ground_state": {"method": "r²SCAN", "program": "dft", "energy_above_hull_meV_per_atom": 44, "magnetic_order": "none"}, "notes_on_the_results": {"notes": ["The bands have a gap of 3.35 eV, against a gap of 3.48 eV without spin–orbit coupling.", "Within 0.3 eV of their bottom, the conduction bands have minima at the zone-boundary point k = (0, 1, 0) (one valley). Here k is in the reciprocal axes of the conventional cell. Valleys with a barrier of under 15 meV between them count as one. Where two bands cross, the interpolation can make the crossing look like a valley.", "The sums count the calculated bands' states within 1.2 eV of the band edges, with BoltzTraP2's limit on the Fermi function's argument (fd._FD_XMAX) set to 60. For the second set, our script finds the mean squared velocity at each energy in bins of 0.005 meV, on up to eight randomly shifted k-meshes.", "BoltzTraP2 interpolated the bands from 792 k-points that symmetry leaves distinct, and misses further points near the edges by about 1 meV. The crystal's lattice planes lie up to 10.7 Å apart, so each k-point near a band edge was put on a line of 16 across the zone, at right angles to those planes. As a check, the sums were repeated with lines of half as many, and with a Fourier series that is smoother from one line to the next, each time with other random shifts. That changes the given tables of Seebeck coefficients and conductivities by 4% or less, with a coefficient's size taken as at least 86 μV/K and at most 500.", "The remaining notes are on the crystal's structure and ground state.", "Another structure of this formula, a measured one (COD 2002246) in space group Pnma, lies 12 meV per atom below the crystal."]}, "run_times": {"this_property": ["r²SCAN+SOC single point with band energies, 3 runs (14 atoms, 80 k-points): from 40 s (bands at 41 k-points) to 65 s (bands at 119 k-points) on 16 vCPUs (Intel Xeon), summing to 2.6 min.", "r²SCAN+SOC single point with band energies, 3 runs (14 atoms, 80 k-points): from 73 s to 98 s (both of those: bands at 209 k-points) on 16 vCPUs (Intel Xeon), summing to 4.3 min.", "BoltzTraP2, band interpolation and Boltzmann transport, 3 runs (14 atoms, 18 bands): from 38 s (430 irreducible k-points) to 77 s (792 irreducible k-points) on 4 vCPUs (Intel Xeon), summing to 2.6 min.", "BoltzTraP2, band interpolation and search for valleys (14 atoms, 18 bands, 170 irreducible k-points): 3 s on 4 vCPUs (AMD EPYC).", "Together these used 2.0 vCPU-hours."]}}